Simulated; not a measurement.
{"material": "amorphous SiO₂/largely crystalline HfO₂ with an oxide layer of 50% Na and 50% Zr", "family": "dipole layers between amorphous silica and largely crystalline hafnia", "design": {"dopant": "Zr", "codopant": "Na", "share": 50}, "added_cations_1e14_per_cm2": {"Na": 3.63, "Zr": 3.63}, "method": "Learned potentials made this structure. NEP89 quenched the two films, and PET-MAD relaxed them, and then, with every mass set to 25 u, melted the middle of the stack at 5000 K, held it at 3200 K for 4.5 ps, cooled it to 1400 K in 9 ps and then to 100 K, and relaxed it. r²SCAN at 500 eV (PAW, Γ point, dipole correction) then relaxed it for up to 12 steps, towards 0.12 eV/Å. Atoms tagged 0 stayed where the potentials put them, and those tagged 2 moved as one body. The undoped stacks' and crystalline oxides' values were calculated beforehand in the DFT code, with the same PAW files. A threshold shift is the vacuum step of a blank, which is the same stack with a layer of HfO₂, less this stack's.", "check_against_measurements": "This method missed its check: for six elements, differences between mean shifts were 0.32 V off, where 0.25 was allowed and predicting no change gives 0.44. That supports a large change's direction, and not its size. The other quantities are unchecked. No measured shift was compared for Na. No measured shift was compared for Zr.", "limits": "There is no silicon channel, gate metal or fixed charge, and the layer was put at the interface by hand. The potentials have no explicit long-range electrostatics. PET-MAD's energies favour large dipoles more than r²SCAN's do, so it probably exaggerates differences between layers. The slab's free faces can set its gap. The melt's height is fixed by an assumed volume for each oxide, which the added thickness mostly repeats.", "note": "This is one small glass. Its step scatters from glass to glass by 0.6 to 1.2 V, depending on the layer, so only the mean of many is a prediction. A state's shares are as the DFT code divides it among the atoms, and another division would give other shares.", "zero_of_the_shifts": "The blank only adds HfO₂ to HfO₂, which should shift nothing, yet its vacuum step lies 0.26 ± 0.05 V from that of the stack with no layer, for an unknown cause. So the zero of these shifts is unsure by about that much, and those from the blank were mostly more negative than the measured ones.", "threshold_shift_of_all_cells_V": {"mean": -0.966, "standard_error": 0.083, "cells": 127, "mean_from_the_stack_with_no_layer": -0.701}, "r2SCAN": {"vacuum_step_hafnia_less_silica_eV": -0.434, "slab_gap_eV": 3.89, "highest_filled_state_shares": {"O": 0.96, "Si": 0.0, "Hf": 0.02, "Na": 0.0, "Zr": 0.02}, "lowest_empty_state_shares": {"O": 0.41, "Si": 0.0, "Hf": 0.58, "Na": 0.0, "Zr": 0.01}, "threshold_shift_V": -0.3, "largest_force_left_eV_per_angstrom": 0.108, "dopants": {"Na": {"effective_coordination_number": 4.16, "oxygen_bond_angstrom": 2.437, "share_of_its_oxygens_on_Si": 0.63, "share_of_its_oxygens_on_Hf": 0.37}, "Zr": {"effective_coordination_number": 4.85, "oxygen_bond_angstrom": 2.026, "share_of_its_oxygens_on_Si": 0.33, "share_of_its_oxygens_on_Hf": 0.56}}, "Si_O_Si_bridges": 43, "oxygens_on_one_Si": 10, "O_O_bonds": 0}, "structure_from_the_learned_potentials": {"cell_angstrom": [10.5, 10.5, 29.0], "elements": "O O Si O O O O O O O Si O O O Si Si O O Si Si O O Si Si O O Si O Si Si O Si Si Si Si Si O Si Si O Si O Si O O O O O Si O O O O O O Si O O O O O O O Si O O Si O O O O O O Hf Hf Hf O O O Hf O O O O O Hf O O O Hf Hf Hf O O O Hf O O O O O Hf O O O O O O O Hf O O O O Hf O Hf O O Hf Hf O O O Hf O O O O O Hf O Hf Hf Hf Hf O Hf O O O Hf O Hf Na Zr O O O O Na O O Zr O Zr Na O Na Zr O O", "tags": "101000101101001011110110100000111000111111111010111100001000001000010111221122212111221111121222212112122121221211111212211122222221111211122221111111111111111111", "positions_angstrom": [[8.908, 9.014, 10.127], [10.096, 2.97, 6.217], [10.299, 9.65, 10.895], [10.276, 7.886, 8.34], [8.275, 9.634, 7.696], [0.673, 5.413, 7.458], [9.966, 3.55, 11.492], [6.567, 9.819, 5.552], [1.108, 6.308, 9.905], [9.868, 0.473, 11.61], [7.968, 6.648, 6.566], [9.5, 5.552, 13.183], [10.433, 0.871, 7.761], [6.603, 4.826, 8.558], [9.391, 3.96, 13.03], [10.237, 1.318, 6.206], [1.68, 4.722, 12.095], [10.419, 7.762, 14.921], [0.446, 3.089, 15.739], [2.165, 5.381, 10.67], [8.426, 7.992, 5.71], [3.239, 2.259, 11.224], [6.818, 3.274, 11.726], [3.906, 7.888, 8.116], [3.418, 6.144, 11.423], [9.047, 0.356, 5.582], [1.273, 0.52, 8.592], [5.052, 3.951, 6.736], [8.095, 9.594, 6.084], [8.754, 8.41, 8.648], [6.097, 4.621, 11.176], [5.315, 8.108, 10.732], [3.051, 2.73, 9.711], [2.573, 0.771, 6.052], [4.541, 2.48, 7.187], [5.128, 10.182, 6.217], [3.158, 9.781, 15.363], [4.155, 2.452, 12.568], [6.352, 8.951, 12.687], [8.448, 5.318, 10.29], [6.841, 5.487, 10.024], [7.748, 8.226, 13.026], [3.071, 5.291, 12.847], [6.303, 6.98, 10.162], [4.024, 4.003, 13.044], [2.347, 10.496, 7.488], [5.074, 7.897, 12.355], [4.578, 6.407, 7.967], [9.059, 3.794, 10.152], [2.705, 4.302, 9.6], [7.813, 3.538, 12.965], [7.764, 2.788, 10.432], [7.896, 7.128, 8.135], [5.435, 1.147, 6.899], [3.135, 2.264, 6.391], [9.962, 4.317, 7.179], [6.273, 9.431, 11.063], [4.354, 2.448, 8.793], [2.32, 7.533, 7.877], [6.473, 6.124, 6.208], [8.878, 5.3, 6.456], [1.109, 0.936, 5.372], [4.152, 8.405, 9.651], [0.96, 6.769, 8.352], [9.624, 3.639, 8.626], [4.681, 8.892, 7.102], [5.628, 5.337, 7.359], [1.769, 1.921, 9.192], [3.78, 10.468, 5.293], [0.256, 8.438, 11.899], [5.856, 2.308, 15.026], [0.972, 9.935, 9.75], [5.765, 5.82, 21.697], [7.02, 2.318, 23.278], [0.904, 5.585, 19.612], [6.718, 2.067, 19.769], [8.488, 5.822, 21.883], [5.766, 2.318, 21.696], [5.728, 0.569, 23.653], [8.476, 4.549, 18.389], [5.726, 7.575, 23.652], [7.06, 0.018, 19.194], [7.408, 6.437, 18.964], [1.803, 3.898, 19.239], [0.473, 4.07, 23.644], [9.604, 7.57, 22.171], [5.601, 8.452, 18.255], [0.594, 9.364, 17.563], [5.735, 2.416, 18.112], [7.62, 8.454, 18.744], [0.102, 2.366, 19.242], [7.022, 9.317, 23.278], [1.752, 1.412, 18.59], [3.24, 2.321, 21.892], [5.768, 9.315, 21.695], [9.602, 4.07, 22.17], [0.474, 0.57, 23.645], [9.57, 8.111, 19.844], [8.49, 9.319, 21.884], [4.396, 4.015, 20.053], [5.921, 10.034, 13.721], [4.352, 7.573, 22.182], [4.899, 5.256, 15.327], [8.169, 7.568, 23.701], [2.914, 4.07, 23.704], [4.432, 7.228, 20.165], [5.726, 4.072, 23.653], [7.034, 4.117, 19.788], [8.167, 4.07, 23.696], [1.765, 9.319, 23.278], [9.881, 4.22, 20.052], [0.472, 7.57, 23.645], [2.13, 6.977, 16.991], [1.062, 1.58, 15.678], [5.602, 5.627, 19.571], [3.151, 9.59, 18.382], [5.165, 10.429, 18.214], [0.516, 5.814, 21.688], [8.64, 8.286, 17.146], [1.766, 5.818, 23.277], [7.021, 5.82, 23.278], [1.442, 4.331, 15.621], [10.093, 0.508, 20.014], [4.49, 5.931, 17.894], [9.603, 0.571, 22.172], [3.238, 9.323, 21.892], [2.914, 0.571, 23.707], [3.238, 5.822, 21.891], [0.513, 2.318, 21.69], [8.169, 0.569, 23.7], [4.354, 0.571, 22.183], [6.155, 10.468, 16.507], [10.495, 7.572, 16.845], [3.514, 2.627, 18.734], [0.634, 9.294, 19.616], [4.354, 4.072, 22.181], [10.163, 3.142, 17.201], [3.551, 7.657, 18.442], [8.544, 2.38, 18.852], [0.515, 9.315, 21.69], [8.486, 2.319, 21.884], [1.767, 2.32, 23.276], [2.912, 7.57, 23.705], [3.076, 5.402, 16.061], [3.117, 8.355, 13.625], [2.097, 0.189, 16.731], [7.511, 4.341, 16.752], [3.848, 1.15, 17.047], [10.063, 3.148, 14.274], [3.646, 3.688, 17.053], [1.016, 1.671, 12.708], [1.751, 7.465, 19.594], [5.7, 2.181, 12.06], [4.872, 0.552, 15.085], [4.569, 1.06, 19.897], [5.654, 3.747, 16.275], [7.752, 0.53, 10.483], [2.791, 6.199, 14.109], [7.951, 1.376, 16.7], [9.573, 7.492, 13.196], [10.16, 5.903, 18.044], [3.58, 1.418, 13.608]]}, "structure_after_r2SCAN": {"cell_angstrom": [10.5, 10.5, 29.0], "elements": "O O Si O O O O O O O Si O O O Si Si O O Si Si O O Si Si O O Si O Si Si O Si Si Si Si Si O Si Si O Si O Si O O O O O Si O O O O O O Si O O O O O O O Si O O Si O O O O O O Hf Hf Hf O O O Hf O O O O O Hf O O O Hf Hf Hf O O O Hf O O O O O Hf O O O O O O O Hf O O O O Hf O Hf O O Hf Hf O O O Hf O O O O O Hf O Hf Hf Hf Hf O Hf O O O Hf O Hf Na Zr O O O O Na O O Zr O Zr Na O Na Zr O O", "tags": "101000101101001011110110100000111000111111111010111100001000001000010111221122212111221111121222212112122121221211111212211122222221111211122221111111111111111111", "positions_angstrom": [[8.917, 9.034, 10.121], [10.096, 2.97, 6.217], [10.31, 9.681, 10.88], [10.276, 7.886, 8.34], [8.275, 9.634, 7.696], [0.673, 5.413, 7.458], [10.024, 3.644, 11.47], [6.567, 9.819, 5.552], [1.105, 6.318, 9.903], [9.893, 0.516, 11.591], [7.968, 6.648, 6.566], [9.526, 5.683, 13.116], [10.433, 0.871, 7.761], [6.603, 4.826, 8.558], [9.46, 4.09, 12.995], [10.237, 1.318, 6.206], [1.737, 4.824, 12.115], [10.499, 7.929, 14.883], [0.591, 3.331, 15.682], [2.189, 5.412, 10.654], [8.426, 7.992, 5.71], [3.283, 2.334, 11.238], [6.866, 3.344, 11.751], [3.906, 7.888, 8.116], [3.481, 6.188, 11.323], [9.047, 0.356, 5.582], [1.273, 0.52, 8.592], [5.052, 3.951, 6.736], [8.095, 9.594, 6.084], [8.754, 8.41, 8.648], [6.148, 4.683, 11.188], [5.322, 8.143, 10.726], [3.054, 2.745, 9.716], [2.573, 0.771, 6.052], [4.541, 2.48, 7.187], [5.128, 10.182, 6.217], [3.32, 9.972, 15.426], [4.191, 2.574, 12.577], [6.353, 9.036, 12.668], [8.473, 5.368, 10.242], [6.862, 5.53, 10.007], [7.759, 8.334, 13.004], [3.148, 5.428, 12.801], [6.317, 7.022, 10.148], [4.087, 4.133, 13.026], [2.347, 10.496, 7.488], [5.085, 7.966, 12.354], [4.578, 6.407, 7.967], [9.083, 3.843, 10.15], [2.674, 4.306, 9.582], [7.891, 3.624, 12.96], [7.8, 2.836, 10.458], [7.896, 7.128, 8.135], [5.435, 1.147, 6.899], [3.135, 2.264, 6.391], [9.962, 4.317, 7.179], [6.272, 9.478, 11.031], [4.354, 2.448, 8.793], [2.32, 7.533, 7.877], [6.473, 6.124, 6.208], [8.878, 5.3, 6.456], [1.109, 0.936, 5.372], [4.163, 8.432, 9.636], [0.96, 6.769, 8.352], [9.624, 3.639, 8.626], [4.681, 8.892, 7.102], [5.628, 5.337, 7.359], [1.784, 1.905, 9.214], [3.78, 10.468, 5.293], [0.293, 8.489, 11.883], [5.924, 2.552, 14.965], [0.976, 9.927, 9.731], [5.894, 6.176, 21.627], [7.149, 2.674, 23.209], [1.032, 5.919, 19.553], [6.862, 2.424, 19.716], [8.617, 6.178, 21.814], [5.895, 2.675, 21.626], [5.857, 0.925, 23.583], [8.59, 4.9, 18.329], [5.855, 7.931, 23.583], [7.193, 0.355, 19.146], [7.53, 6.776, 18.86], [1.94, 4.237, 19.196], [0.602, 4.427, 23.575], [9.733, 7.927, 22.102], [5.727, 8.782, 18.221], [0.738, 9.682, 17.504], [5.864, 2.726, 18.06], [7.766, 8.798, 18.678], [0.226, 2.702, 19.178], [7.151, 9.673, 23.209], [1.888, 1.747, 18.527], [3.369, 2.677, 21.823], [5.897, 9.672, 21.625], [9.732, 4.426, 22.101], [0.603, 0.926, 23.576], [9.704, 8.472, 19.769], [8.619, 9.676, 21.815], [4.531, 4.364, 19.978], [5.932, 10.166, 13.657], [4.481, 7.929, 22.113], [5.024, 5.514, 15.261], [8.298, 7.925, 23.632], [3.044, 4.427, 23.635], [4.533, 7.566, 20.089], [5.856, 4.429, 23.584], [7.156, 4.468, 19.725], [8.296, 4.427, 23.627], [1.894, 9.675, 23.208], [10.003, 4.567, 19.977], [0.602, 7.926, 23.576], [2.243, 7.269, 16.917], [1.188, 1.816, 15.602], [5.727, 5.983, 19.5], [3.269, 9.927, 18.395], [5.297, 10.753, 18.2], [0.645, 6.171, 21.619], [8.785, 8.649, 17.087], [1.895, 6.174, 23.207], [7.15, 6.177, 23.208], [1.607, 4.551, 15.514], [10.245, 0.854, 19.949], [4.62, 6.265, 17.813], [9.732, 0.927, 22.103], [3.367, 9.679, 21.823], [3.043, 0.927, 23.638], [3.368, 6.178, 21.821], [0.642, 2.674, 21.621], [8.298, 0.925, 23.63], [4.483, 0.927, 22.114], [6.307, 10.745, 16.482], [10.623, 7.888, 16.813], [3.642, 2.96, 18.7], [0.795, 9.641, 19.558], [4.483, 4.429, 22.112], [10.329, 3.434, 17.14], [3.679, 7.987, 18.354], [8.67, 2.723, 18.794], [0.644, 9.672, 21.621], [8.615, 2.676, 21.814], [1.896, 2.676, 23.207], [3.041, 7.927, 23.636], [3.202, 5.683, 16.0], [3.152, 8.58, 13.667], [2.241, 0.486, 16.72], [7.642, 4.607, 16.688], [3.999, 1.455, 16.991], [10.158, 3.339, 14.253], [3.78, 3.998, 17.011], [1.03, 1.672, 12.861], [1.866, 7.79, 19.511], [5.737, 2.266, 12.085], [5.006, 0.756, 15.076], [4.68, 1.404, 19.852], [5.783, 4.011, 16.215], [7.788, 0.576, 10.556], [2.904, 6.402, 14.019], [8.078, 1.702, 16.659], [9.596, 7.618, 13.202], [10.278, 6.228, 17.978], [3.612, 1.567, 13.642]]}, "run_times": ["melt and quench of 2 cells with the learned potential PET-MAD, 64 runs (162 atoms): 2,088 to 6,656 s each on 4 vCPUs (AMD EPYC, Intel Xeon).", "r²SCAN relaxation, 127 runs (162 atoms): 109 to 982 s each on 16 vCPUs (AMD EPYC, Intel Xeon).", "HSE06 single point, 4 runs (162 atoms): 477 to 1,001 s each on 16 vCPUs (AMD EPYC, Intel Xeon)."]}